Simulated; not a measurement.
{"solid": "Pt6Si5", "about": "A crystal that was tested as a rival to conductors in their atomic layer deposition. It may be unstable, or no solid at these temperatures. It was relaxed from a database's structure, with no shaking. No other forms were searched, so this needn't be the lowest or the usual one.", "method": "Plane-wave PAW DFT, with no Hubbard U or spin–orbit coupling. rev-vdW-DF2 made the structures, and the other functionals are single points on those. Each energy had a search for lower electronic states, and is extrapolated to no smearing. optB88-vdW is close kin to rev-vdW-DF2, so their agreement shows little, and RPBE has no dispersion, which leaves layered and molecular crystals strained or unbound. Every functional's thermal terms come from rev-vdW-DF2's harmonic phonons (by phonopy), at a fixed volume, with no electronic, magnetic or configurational entropy. Melting, sublimation and other changes of phase are ignored.", "lab_check": "Against 26 measured enthalpies of formation of silicides and aluminides, the mean absolute error was 0.032 eV an atom (5.9% of the mean size) in rev-vdW-DF2, 0.046 (8.6%) in r²SCAN+rVV10, 0.049 (9.1%) in optB88-vdW and 0.026 (4.8%) in RPBE. In rev-vdW-DF2, 226 differences between them of over 0.1 eV an atom (0.29 on average) were 15% off, and 100% had the right sign. So rev-vdW-DF2 met our pass mark (0.07 eV an atom and 15%, with differences under 50% off and 85% right in sign). Other solids weren't checked.", "formation_in_eV_an_atom": {"from": "solid Pt and solid Si", "static_energy": {"rev-vdW-DF2": -0.645, "r²SCAN+rVV10": -0.703, "optB88-vdW": -0.6, "RPBE": -0.662}, "agreement_on_that": "The methods agree on the sign, and range over 0.10 eV an atom, or 16% of their mean.", "enthalpy_at_298_K": {"rev-vdW-DF2": -0.647, "r²SCAN+rVV10": -0.704, "optB88-vdW": -0.601, "RPBE": -0.664}, "free_energy_at_200_°C": {"rev-vdW-DF2": -0.652, "r²SCAN+rVV10": -0.71, "optB88-vdW": -0.607, "RPBE": -0.669}, "free_energy_at_300_°C": {"rev-vdW-DF2": -0.653, "r²SCAN+rVV10": -0.711, "optB88-vdW": -0.608, "RPBE": -0.67}, "free_energy_at_400_°C": {"rev-vdW-DF2": -0.655, "r²SCAN+rVV10": -0.712, "optB88-vdW": -0.609, "RPBE": -0.672}}, "in_rev-vdW-DF2": {"space_group": "P2_1/m (11)", "volume_in_Å³_an_atom": 15.51, "shortest_distances_in_Å": {"Pt–Pt": 2.749, "Pt–Si": 2.347, "Si–Si": 2.835}, "structure": {"cell": {"a_Å": 6.216, "b_Å": 3.536, "c_Å": 15.552, "alpha": 90.0, "beta": 93.583, "gamma": 90.0}, "fractional_positions": "Si 0.2211 0.7500 0.4269; Si 0.7789 0.2500 0.5731; Si 0.3117 0.2500 0.2794; Si 0.6883 0.7500 0.7206; Si 0.7676 0.2500 0.3348; Si 0.2324 0.7500 0.6652; Si 0.4342 0.2500 0.0646; Si 0.5658 0.7500 0.9354; Si 0.9456 0.7500 0.1192; Si 0.0544 0.2500 0.8808; Pt 0.5289 0.7500 0.5772; Pt 0.4711 0.2500 0.4228; Pt 0.8505 0.7500 0.4479; Pt 0.1495 0.2500 0.5521; Pt 0.0073 0.7500 0.2813; Pt 0.9927 0.2500 0.7187; Pt 0.3434 0.7500 0.1744; Pt 0.6566 0.2500 0.8256; Pt 0.7199 0.2500 0.1781; Pt 0.2801 0.7500 0.8219; Pt 0.8026 0.2500 0.0012; Pt 0.1974 0.7500 0.9988"}, "phonons": {"atoms_in_the_supercell": 88, "highest_in_cm⁻¹_with_no_LO–TO_splitting": 456, "zero_point_energy_in_eV_an_atom": 0.036, "entropy_at_298_K_in_J/K_a_mole_of_formula_units": 361.8}}, "run_times": ["rev-vdW-DF2 relaxation of a crystal (22 atoms): 20 s on 16 vCPUs (AMD EPYC).", "rev-vdW-DF2 single point, with a search for lower electronic states (22 atoms): 36 s on 16 vCPUs (AMD EPYC).", "r²SCAN+rVV10 single point, with a search for lower electronic states (22 atoms): 65 s on 16 vCPUs (AMD EPYC).", "optB88-vdW single point, with a search for lower electronic states (22 atoms): 42 s on 16 vCPUs (AMD EPYC).", "RPBE single point, with a search for lower electronic states (22 atoms): 27 s on 16 vCPUs (AMD EPYC).", "rev-vdW-DF2 forces for phonopy's finite displacements, in the DFT code (88 atoms): 1,206 s on 16 vCPUs (AMD EPYC)."]}